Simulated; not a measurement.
{"formula": "La3Ni4As4", "space_group": "Immm", "property": "plasma frequency and Fermi velocity", "method": {"name": "r²SCAN", "program": "The DFT code and BoltzTraP2 26.3.1", "known_error": "In our tests on 28 metals, its plasma frequencies missed the measured ones by 13% in the median and were mostly too high, most of all in the magnets Fe and FeSn, at 1.7 and 2.6 times the measured."}, "notes": ["BoltzTraP2 interpolated the bands from 1208 irreducible k-points. The sums over the Fermi surface are at 300 K, without spin–orbit coupling. The plasma frequency is Drude's, unscreened. All electrons are taken to have one mean free path λ, which isn't calculated. Correlations that make electrons heavier are left out."], "structure": {"cell": {"a": 4.143, "b": 4.193, "c": 24.036}, "sites": [["La", "2a", 0, 0, 0], ["La", "4j", 0.5, 0, 0.1533], ["Ni", "4i", 0, 0, 0.2493], ["Ni", "4j", 0.5, 0, 0.4024], ["As", "4i", 0, 0, 0.444], ["As", "4j", 0.5, 0, 0.3024]], "relaxed_in": "r²SCAN", "starting_structure": "a calculated one from the Open Quantum Materials Database"}, "values": {"plasma_frequency_eV": 2.31, "rms_fermi_velocity_1e5_m_per_s": 3.02, "resistivity_times_mean_free_path_1e-16_ohm_m2": 29.4, "lowest_plasma_frequency_eV": 1.24, "highest_plasma_frequency_eV": 2.71, "resistivity_times_mean_free_path_along_best_axis_1e-16_ohm_m2": 21.0, "resistivity_times_mean_free_path_along_worst_axis_1e-16_ohm_m2": 92.0}, "ground_state": {"method": "r²SCAN", "program": "dft", "energy_above_hull_meV_per_atom": 47, "magnetic_order": "none"}, "notes_on_the_results": {"notes": ["The plasma frequency is 2.71 eV along b, 2.68 along a and 1.24 along c, with a root mean square of 2.31. On their own k-mesh, these sums have 0.43 states per eV and atom at the Fermi level.", "The resistivity times λ is 21.0 × 10⁻¹⁶ Ω m² along a, 22.9 along b and 92.0 along c, with a harmonic mean of 29.4."]}, "run_times": {"this_property": ["r²SCAN single point with band energies, 7 runs (11 atoms, 200 k-points): from 11 s (bands at 82 k-points) to 47 s (bands at 1,208 k-points) on 16 vCPUs (AMD EPYC), summing to 2.9 min.", "BoltzTraP2, band interpolation and Boltzmann transport, 4 runs (11 atoms): from 2 s (6 bands, 82 irreducible k-points) to 8 s (7 bands, 1,208 irreducible k-points) on 4 vCPUs (Intel Xeon), summing to 16 s.", "Together these used 47 vCPU-minutes."]}}